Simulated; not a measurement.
{"formula": "KBrF6", "space_group": "R-3m", "property": "effective masses", "method": {"name": "r²SCAN without spin–orbit coupling or phonons, as the bare bands' conductivity masses, averaged over each edge's carriers at 300 K", "program": "The DFT code and BoltzTraP2 26.3.1"}, "notes": ["A carrier's mass is the harmonic mean over directions.", "The distance to the next band is the least at one k-point, among the states within 0.1 eV of the edge.", "Coordinates of k are in the reciprocal axes of the conventional cell.", "The remaining notes are on the crystal's structure and ground state.", "The gap of a halide in r²SCAN is typically 25 to 35% too narrow, by our tests."], "caution": "Some of these results are doubtful; see the notes after them.", "structure": {"cell": {"a": 7.581, "c": 7.284}, "sites": [["K", "3a", 0, 0, 0], ["Br", "3b", 0, 0, 0.5], ["F", "18h", 0.1149, 0.8851, 0.6538]], "relaxed_in": "r²SCAN", "starting_structure": "a calculated one from the Materials Cloud three-dimensional crystals database, as copied in the data set Massive Atomic Diversity"}, "values": {"electron_mass_mₑ": 4.5, "electron_masses_by_direction_mₑ": {"in the ab plane": 6.8, "along c": 2.6}, "electron_density_of_states_mass_mₑ": 20, "effective_density_of_conduction_states_at_300_K_per_cm3": 2.2e+21, "conduction_bottom_at": "zone-boundary point k = (0.5, 0.5, 0)", "distance_to_the_next_conduction_band_eV": 0.0, "hole_mass_mₑ": 3.6, "hole_masses_by_direction_mₑ": {"in the ab plane": 5.4, "along c": 2.1}, "hole_density_of_states_mass_mₑ": 5.6, "effective_density_of_valence_states_at_300_K_per_cm3": 3.3e+20, "valence_top_at": "near k = (0.02, 0, 0.85)", "distance_to_the_next_valence_band_eV": 1.45}, "ground_state": {"method": "r²SCAN", "program": "dft", "energy_above_hull_meV_per_atom": 0, "magnetic_order": "none"}, "notes_on_the_results": {"on_the_method": {"known_error": "We have no test on bands as narrow as its electrons' and holes', whose masses depend strongly on the functional, and whose real carriers often hop as small polarons."}}, "run_times": {"this_property": ["r²SCAN single point with band energies, 3 runs (8 atoms, 100 k-points): from 4 s (bands at 1 k-point) to 11 s (bands at 165 k-points) on 4 vCPUs (AMD EPYC), summing to 21 s.", "r²SCAN single point with band energies, 3 runs (8 atoms, 100 k-points): from 6 s (bands at 274 k-points) to 8 s (bands at 320 k-points) on 16 vCPUs (AMD EPYC), summing to 21 s.", "BoltzTraP2, band interpolation and Boltzmann transport (8 atoms, 4 bands, 472 irreducible k-points): 7 s on 4 vCPUs (Intel Xeon).", "Together these used 7.5 vCPU-minutes."]}}